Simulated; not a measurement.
{"material": "La₀.₅Y₀.₅Al₀.₇₅Sc₀.₂₅O₃/PbTiO₃ on SrTiO₃(001)", "family": "junctions of perovskite oxides", "design": {"substrate": "SrTiO3", "face": "001", "first": "La0.5Y0.5Al0.75Sc0.25O3", "second": "PbTiO3"}, "junction": "La₀.₅Y₀.₅Al₀.₇₅Sc₀.₂₅O₃/PbTiO₃ on SrTiO₃(001)", "structure": "perovskite", "substrate": "SrTiO₃", "face": "(001)", "method": {"program": "dft", "version": "0.2.0 for most permittivities and relaxations of superlattices", "settings": "PAW at 520 eV. Each layer is relaxed in r²SCAN as a strained bulk crystal. Its band edges are those of a dielectric-dependent hybrid, which is PBE0 with its share of exact exchange set once to the inverse of the layer's electronic permittivity in r²SCAN. r²SCAN adds the shifts from a finer k-mesh and from spin–orbit coupling. The potentials at the atoms of an r²SCAN superlattice line up the two layers, whose middles are held while the interfaces relax, and the barriers are the mean of its two interfaces'."}, "check_against_measurements": {"summary": "The barrier for holes was compared with five measured junctions (Schafranek et al., 2011; Treske et al., 2015; Baniecki et al., 2017; Kim et al., 2019; Hoffmann et al., 2026), which are too few for a verdict. Two of the five are photoemission values that their authors think 0.3 and 0.4 eV too small, and two more junctions were left out since laboratories disagree. Its mean error was 0.58 eV in a value, more than the measured values' mean size of 0.34 eV, and 0.43 eV in a change between two junctions, which beats predicting no change (0.73 eV) only through one of the five. Two barriers calculated as 1.1 eV were measured as 0.16 and 0.30 eV, and one calculated as −0.54 eV as 0.15 eV. HSE06, which hadn't been chosen beforehand, did better on the same five, with 0.37 eV in a value and 0.16 eV in a change. The barrier for electrons did worse than predicting no change, with a mean error of 1.2 eV on six junctions, whose values were derived from valence offsets and gaps, or from tunnelling fits that their authors call underestimates (Kim et al., 2017 and 2019; Cho et al., 2021). Alloys and the gaps are unchecked.", "properties": {"barrier for holes": {"bar": "missed, with too few cases, an error in a change of 0.43 eV, against a bar of 0.35 and 0.73 for predicting no change, and an error in a value of 0.58 eV, against a bar of 0.17", "least_change_taken_as_resolved": "0.75 eV"}}, "failed": {"barrier for electrons": "an error in a change of 0.83 eV, against a bar of 0.13 and 0.27 for predicting no change"}}, "warnings": "An alloy is one small ordered cell, the interfaces are undoped, and the atoms don't vibrate. Whether a layer could be grown, or would relax its strain, separate or take another structure, is untested. Each bulk layer keeps a centre of inversion, so a ferroelectric is calculated unpolarised. The superlattice's free planes can polarise. In five junctions with a titanate, barring their moves in the plane changed the r²SCAN line-up by up to 0.05 eV. Relaxed in the DFT code's r²SCAN, eleven alloys' lattice constants lay from 0.1% below to 0.8% above the interpolated ones, so an alloy's strains can be out by that much. Two B cations in equal amounts are in rock-salt order, whose gap may be far from a random alloy's. The layers share an AO plane at one interface and a BO₂ plane at the other, and the barriers are the mean of the two. Those planes leave no charge even where the cations' valences differ, so any electron gas is left out.", "definitions": "The barrier for electrons is the second layer's conduction edge less the first's, and that for holes is the first's valence edge less the second's. Of the four methods, the last is the result, and the only one that the check against measurements speaks of. The substrate only sets the lattice in the plane. Strain is positive under tension, against a lattice that in an alloy is interpolated linearly between calculated ones.", "barriers_from_the_first_layer_into_the_second_eV": {"r²SCAN": {"electrons": -2.603, "holes": -0.54}, "HSE06": {"electrons": -2.74, "holes": -0.911}, "dielectric-dependent hybrid": {"electrons": -3.105, "holes": -1.353}, "that hybrid with spin–orbit coupling": {"electrons": -3.148, "holes": -1.333}}, "calculated_alignment": "straddling (type I)", "layers": [{"material": "La₀.₅Y₀.₅Al₀.₇₅Sc₀.₂₅O₃", "is_an_ordered_model_of_an_alloy": true, "strains_along_the_cell_vectors_in_the_plane_percent": [2.51, 2.51], "principal_strains_in_the_plane_percent": [2.51, 2.51], "strain_along_the_growth_percent": -1.45, "mean_bonds_A": {"Al–O": 1.946, "Sc–O": 2.08}, "mean_B_O_B_angles_degrees": {"in the plane": 155.0, "across the plane": 152.0}, "electronic_permittivity_r2scan": 4.22, "share_of_exact_exchange": 0.237, "orbitals_of_the_edges_r2scan": {"valence": {"O 2p": 0.975, "La 5p": 0.009}, "conduction": {"O 2s": 0.017, "O 2p": 0.043, "Al 3p": 0.01, "Sc 3d": 0.403, "La 5d": 0.126, "La 4f": 0.268, "Y 4d": 0.132}}, "gap_eV": {"r²SCAN": 4.952, "HSE06": 6.272, "dielectric-dependent hybrid": 6.899, "that hybrid with spin–orbit coupling": 6.891}, "structure_before_relaxing_A": {"symbols": ["O", "O", "O", "O", "O", "O", "O", "O", "O", "O", "O", "O", "Al", "Al", "Al", "Sc", "La", "Y", "La", "Y"], "cell": [[5.524, 0.0, 0.0], [0.0, 5.524, 0.0], [0.0, 0.0, 7.509684]], "positions": [[1.2429, 1.5191, -0.187722], [4.0049, 1.2429, 0.187722], [1.5191, 4.2811, -0.187722], [4.2811, 4.0049, 0.187722], [0.276229, 0.0, 1.877421], [2.485771, 2.762, 1.877421], [1.2429, 1.5191, 3.942564], [4.0049, 1.2429, 3.56712], [1.5191, 4.2811, 3.942564], [4.2811, 4.0049, 3.56712], [-0.276229, 0.0, 5.632263], [3.038229, 2.762, 5.632263], [0.0, 0.0, 0.0], [2.762, 2.762, 0.0], [0.0, 0.0, 3.754842], [2.762, 2.762, 3.754842], [2.762, 0.0, 1.877421], [0.0, 2.762, 1.877421], [2.762, 0.0, 5.632263], [0.0, 2.762, 5.632263]]}, "structure_after_relaxing_A": {"symbols": ["O", "O", "O", "O", "O", "O", "O", "O", "O", "O", "O", "O", "Al", "Al", "Al", "Sc", "La", "Y", "La", "Y"], "cell": [[5.524, 0.0, 0.0], [0.0, 5.524, 0.0], [0.023542, -0.01139, 7.511645]], "positions": [[1.207925, 1.562559, 7.163665], [4.019525, 1.237492, 0.293474], [1.528017, 4.275118, 7.218171], [4.339617, 3.950051, 0.347979], [0.395964, 0.190633, 1.850142], [2.266895, 2.784353, 1.770041], [1.055028, 1.595885, 4.098327], [3.999657, 1.088975, 3.483462], [1.547885, 4.423635, 4.028183], [4.492514, 3.916725, 3.413318], [5.151577, -0.202023, 5.661502], [3.280647, 2.728257, 5.741603], [-0.0, -0.0, 0.0], [2.762, 2.762, 0.0], [0.011771, -0.005695, 3.755822], [2.773771, 2.756305, 3.755822], [2.799027, -0.17329, 1.842209], [-0.02021, 2.489191, 1.835884], [2.748515, 0.1619, 5.669436], [0.043752, 3.023419, 5.675761]]}}, {"material": "PbTiO₃", "is_an_ordered_model_of_an_alloy": false, "strains_along_the_cell_vectors_in_the_plane_percent": [-0.72, -0.72], "principal_strains_in_the_plane_percent": [-0.72, -0.72], "strain_along_the_growth_percent": 0.75, "mean_bonds_A": {"Ti–O": 1.966}, "mean_B_O_B_angles_degrees": {"in the plane": 171.3, "across the plane": 179.8}, "electronic_permittivity_r2scan": 7.59, "share_of_exact_exchange": 0.132, "orbitals_of_the_edges_r2scan": {"valence": {"O 2p": 0.729, "Pb 6s": 0.269}, "conduction": {"Ti 3d": 0.999}}, "gap_eV": {"r²SCAN": 1.809, "HSE06": 2.621, "dielectric-dependent hybrid": 2.442, "that hybrid with spin–orbit coupling": 2.41}, "structure_before_relaxing_A": {"symbols": ["O", "O", "O", "O", "O", "O", "O", "O", "O", "O", "O", "O", "Ti", "Ti", "Ti", "Ti", "Pb", "Pb", "Pb", "Pb"], "cell": [[5.524, 0.0, 0.0], [0.0, 5.524, 0.0], [0.0, 0.0, 7.903139]], "positions": [[1.2429, 1.5191, -0.197571], [4.0049, 1.2429, 0.197571], [1.5191, 4.2811, -0.197571], [4.2811, 4.0049, 0.197571], [0.276211, 0.0, 1.975785], [2.485789, 2.762, 1.975785], [1.5191, 1.2429, 4.14914], [4.2811, 1.5191, 3.753999], [1.2429, 4.0049, 4.14914], [4.0049, 4.2811, 3.753999], [-0.276211, 0.0, 5.927354], [3.038211, 2.762, 5.927354], [0.0, 0.0, 0.0], [2.762, 2.762, 0.0], [0.0, 0.0, 3.951569], [2.762, 2.762, 3.951569], [2.762, 0.0, 1.975785], [0.0, 2.762, 1.975785], [2.762, 0.0, 5.927354], [0.0, 2.762, 5.927354]]}, "structure_after_relaxing_A": {"symbols": ["O", "O", "O", "O", "O", "O", "O", "O", "O", "O", "O", "O", "Ti", "Ti", "Ti", "Ti", "Pb", "Pb", "Pb", "Pb"], "cell": [[5.524, 0.0, 0.0], [0.0, 5.524, 0.0], [0.0, -0.000672, 7.927784]], "positions": [[1.275947, 1.485381, 7.925175], [4.037947, 1.275946, 0.002609], [1.486053, 4.247381, 7.925175], [4.248053, 4.037946, 0.002609], [0.004009, -0.000168, 1.981946], [2.757991, 2.761832, 1.981946], [1.486053, 1.27561, 3.966501], [4.248053, 1.485717, 3.961283], [1.275947, 4.03761, 3.966501], [4.037947, 4.247717, 3.961283], [5.519991, -0.000504, 5.945838], [2.766009, 2.761496, 5.945838], [-0.0, -0.0, -0.0], [2.762, 2.762, -0.0], [0.0, -0.000336, 3.963892], [2.762, 2.761664, 3.963892], [2.761705, -0.000168, 1.981946], [0.000295, 2.761832, 1.981946], [2.762295, -0.000504, 5.945838], [-0.000295, 2.761496, 5.945838]]}}], "superlattice": {"thicknesses_A": {"La₀.₅Y₀.₅Al₀.₇₅Sc₀.₂₅O₃": 20.7, "PbTiO₃": 25.8}, "atoms_held": [1, 3, 6, 8, 11, 14, 17, 20, 23, 26, 29, 31, 34, 36, 39, 42, 45, 48, 51, 53, 56, 59, 63, 66, 70, 73, 76, 79, 82, 85, 89, 92, 95, 98, 102, 105, 108, 111, 115, 118], "structure_before_relaxing_A": {"symbols": ["O", "O", "O", "O", "O", "O", "O", "O", "O", "O", "O", "O", "O", "O", "O", "O", "O", "O", "O", "O", "O", "O", "O", "O", "O", "O", "O", "O", "O", "O", "O", "O", "O", "Al", "Al", "Al", "Al", "Al", "Al", "Al", "Al", "Sc", "Sc", "Sc", "La", "La", "La", "Y", "Y", "Y", "La", "La", "Y", "Y", "Y", "O", "O", "O", "O", "O", "O", "O", "O", "O", "O", "O", "O", "O", "O", "O", "O", "O", "O", "O", "O", "O", "O", "O", "O", "O", "O", "O", "O", "O", "O", "O", "O", "O", "O", "O", "O", "O", "O", "O", "Ti", "Ti", "Ti", "Ti", "Ti", "Ti", "Ti", "Ti", "Ti", "Ti", "Ti", "Ti", "Ti", "Pb", "Pb", "Pb", "Pb", "Pb", "Pb", "Pb", "Pb", "Pb", "Pb", "Pb", "Pb", "Pb"], "cell": [[5.524, 0.0, 0.0], [0.0, 5.524, 0.0], [0.064741, -0.033506, 46.422322]], "positions": [[1.249124, 1.540442, 46.074342], [1.207925, 1.562559, 7.163665], [1.231467, 1.551169, 14.67531], [4.043067, 1.226102, 7.805119], [4.066609, 1.214712, 15.316764], [1.569216, 4.253002, 46.128848], [1.528017, 4.275118, 7.218171], [1.551559, 4.263728, 14.729816], [4.363159, 3.938661, 7.859624], [4.386701, 3.927271, 15.371269], [0.395964, 0.190633, 1.850142], [0.419506, 0.179243, 9.361787], [0.443048, 0.167853, 16.873432], [2.266895, 2.784353, 1.770041], [2.290437, 2.772963, 9.281686], [2.313979, 2.761573, 16.793331], [1.055028, 1.595885, 4.098327], [1.07857, 1.584495, 11.609972], [1.102112, 1.573105, 19.121617], [3.999657, 1.088975, 3.483462], [4.023199, 1.077585, 10.995107], [4.046741, 1.066195, 18.506752], [1.547885, 4.423635, 4.028183], [1.571427, 4.412245, 11.539828], [1.594969, 4.400855, 19.051473], [4.492514, 3.916725, 3.413318], [4.516056, 3.905335, 10.924963], [4.539598, 3.893945, 18.436608], [5.151577, 5.321977, 5.661502], [5.175119, 5.310587, 13.173147], [3.280647, 2.728257, 5.741603], [3.304189, 2.716867, 13.253248], [3.327731, 2.705477, 20.764893], [0.0, 0.0, 0.0], [0.023542, 5.51261, 7.511645], [0.047084, 5.50122, 15.02329], [2.785542, 2.75061, 7.511645], [2.809084, 2.73922, 15.02329], [0.011771, 5.518305, 3.755822], [0.035313, 5.506915, 11.267467], [0.058855, 5.495525, 18.779112], [2.773771, 2.756305, 3.755822], [2.797313, 2.744915, 11.267467], [2.820855, 2.733525, 18.779112], [2.799027, 5.35071, 1.842209], [2.822569, 5.33932, 9.353854], [2.846111, 5.32793, 16.865499], [5.50379, 2.489191, 1.835884], [5.527332, 2.477801, 9.347529], [0.026874, 2.466411, 16.859174], [2.748515, 0.1619, 5.669436], [2.772057, 0.15051, 13.181081], [0.043752, 3.023419, 5.675761], [0.067294, 3.012029, 13.187406], [0.090836, 3.000639, 20.699051], [1.340688, 1.454563, 22.636361], [1.340688, 1.453891, 30.564145], [1.340688, 1.453219, 38.491929], [4.102688, 1.244456, 22.641579], [4.102687, 1.243784, 30.569363], [4.102688, 1.243112, 38.497147], [4.037947, 1.275946, 0.002609], [1.550794, 4.216563, 22.636361], [1.550794, 4.215891, 30.564145], [1.550794, 4.215219, 38.491929], [4.312793, 4.006456, 22.641579], [4.312793, 4.005784, 30.569363], [4.312793, 4.005112, 38.497147], [4.248053, 4.037946, 0.002609], [0.06875, 5.492342, 24.620916], [0.06875, 5.49167, 32.5487], [0.06875, 5.490998, 40.476484], [2.822731, 2.730342, 24.620916], [2.822732, 2.72967, 32.5487], [2.822732, 2.728998, 40.476484], [1.550794, 1.24412, 26.605471], [1.550794, 1.243448, 34.533255], [1.550794, 1.242776, 42.461039], [4.312793, 1.454227, 26.600253], [4.312793, 1.453555, 34.528037], [4.312793, 1.452883, 42.455821], [1.340688, 4.00612, 26.605471], [1.340688, 4.005448, 34.533255], [1.340688, 4.004776, 42.461039], [4.102687, 4.216227, 26.600253], [4.102688, 4.215555, 34.528037], [4.102688, 4.214883, 42.455821], [0.060731, 5.492678, 20.657024], [0.060731, 5.492006, 28.584808], [0.060731, 5.491334, 36.512592], [5.584732, 5.490662, 44.440376], [2.830749, 2.730006, 28.584808], [2.830749, 2.729334, 36.512592], [2.830749, 2.728662, 44.440376], [0.064741, 5.49251, 22.63897], [0.064741, 5.491838, 30.566754], [0.064741, 5.491166, 38.494538], [2.82674, 2.73051, 22.63897], [2.82674, 2.729838, 30.566754], [2.82674, 2.729166, 38.494538], [2.762, 2.762, -0.0], [0.064741, 5.492174, 26.602862], [0.064741, 5.491502, 34.530646], [0.064741, 5.49083, 42.45843], [2.82674, 2.730174, 26.602862], [2.82674, 2.729502, 34.530646], [2.82674, 2.72883, 42.45843], [2.826446, 5.492342, 24.620916], [2.826445, 5.49167, 32.5487], [2.826446, 5.490998, 40.476484], [0.065036, 2.730342, 24.620916], [0.065036, 2.72967, 32.5487], [0.065036, 2.728998, 40.476484], [2.827035, 5.492678, 20.657024], [2.827036, 5.492006, 28.584808], [2.827035, 5.491334, 36.512592], [2.827035, 5.490662, 44.440376], [0.064446, 2.730006, 28.584808], [0.064446, 2.729334, 36.512592], [0.064446, 2.728662, 44.440376]]}, "structure_after_relaxing_A": {"symbols": ["O", "O", "O", "O", "O", "O", "O", "O", "O", "O", "O", "O", "O", "O", "O", "O", "O", "O", "O", "O", "O", "O", "O", "O", "O", "O", "O", "O", "O", "O", "O", "O", "O", "Al", "Al", "Al", "Al", "Al", "Al", "Al", "Al", "Sc", "Sc", "Sc", "La", "La", "La", "Y", "Y", "Y", "La", "La", "Y", "Y", "Y", "O", "O", "O", "O", "O", "O", "O", "O", "O", "O", "O", "O", "O", "O", "O", "O", "O", "O", "O", "O", "O", "O", "O", "O", "O", "O", "O", "O", "O", "O", "O", "O", "O", "O", "O", "O", "O", "O", "O", "Ti", "Ti", "Ti", "Ti", "Ti", "Ti", "Ti", "Ti", "Ti", "Ti", "Ti", "Ti", "Ti", "Pb", "Pb", "Pb", "Pb", "Pb", "Pb", "Pb", "Pb", "Pb", "Pb", "Pb", "Pb", "Pb"], "cell": [[5.524, 0.0, 0.0], [0.0, 5.524, 0.0], [0.064741, -0.033506, 46.422322]], "positions": [[1.38599, 1.400051, 46.246755], [1.207925, 1.562559, 7.163665], [1.225742, 1.553304, 14.668671], [4.043067, 1.226102, 7.805119], [4.058267, 1.206586, 15.311572], [1.575103, 4.228146, 46.249286], [1.528017, 4.275118, 7.218171], [1.550618, 4.2629, 14.725044], [4.363159, 3.938661, 7.859624], [4.382208, 3.924209, 15.373209], [0.370488, 0.176696, 1.875209], [0.419506, 0.179243, 9.361787], [0.445651, 0.161638, 16.858537], [2.289606, 2.780038, 1.813721], [2.290437, 2.772963, 9.281686], [2.311022, 2.754755, 16.790293], [1.042048, 1.614031, 4.097734], [1.07857, 1.584495, 11.609972], [1.053719, 1.595927, 19.092478], [3.988902, 1.090416, 3.478729], [4.023199, 1.077585, 10.995107], [4.071665, 1.105245, 18.445882], [1.560442, 4.439444, 4.02233], [1.571427, 4.412245, 11.539828], [1.51962, 4.34721, 19.024302], [4.501782, 3.907924, 3.420502], [4.516056, 3.905335, 10.924963], [4.50794, 3.910651, 18.455583], [5.152345, 5.323093, 5.659584], [5.175119, 5.310587, 13.173147], [3.283725, 2.729542, 5.750131], [3.304189, 2.716867, 13.253248], [3.322835, 2.721686, 20.769596], [0.032645, -0.070772, -0.007821], [0.023542, 5.51261, 7.511645], [0.044684, 5.50269, 15.018575], [2.785542, 2.75061, 7.511645], [2.803602, 2.734794, 15.02191], [0.008316, 5.518241, 3.756011], [0.035313, 5.506915, 11.267467], [0.049078, 5.512013, 18.739678], [2.783277, 2.771955, 3.781811], [2.797313, 2.744915, 11.267467], [2.795215, 2.709428, 18.774581], [2.7926, 5.380772, 1.792235], [2.822569, 5.33932, 9.353854], [2.843022, 5.318052, 16.872192], [5.510634, 2.489179, 1.868083], [5.527332, 2.477801, 9.347529], [0.01165, 2.468963, 16.86081], [2.747026, 0.166433, 5.667252], [2.772057, 0.15051, 13.181081], [0.044754, 3.025708, 5.686013], [0.067294, 3.012029, 13.187406], [0.072362, 3.052694, 20.60581], [1.196127, 1.535231, 22.288504], [1.340688, 1.453891, 30.564145], [1.369991, 1.476205, 38.455759], [4.028081, 1.178624, 22.806426], [4.102687, 1.243784, 30.569363], [4.159181, 1.336752, 38.527941], [4.139349, 1.321043, 0.244226], [1.498862, 4.150464, 22.388746], [1.550794, 4.215891, 30.564145], [1.554586, 4.243484, 38.468282], [4.340138, 3.953713, 22.799708], [4.312793, 4.005784, 30.569363], [4.279633, 4.084032, 38.516854], [4.318865, 4.024914, 0.313346], [0.230245, 5.442613, 24.600733], [0.06875, 5.49167, 32.5487], [0.170396, 5.572312, 40.473709], [2.655492, 2.642606, 24.608242], [2.822732, 2.72967, 32.5487], [2.764037, 2.795551, 40.483929], [1.491969, 1.263894, 26.678678], [1.550794, 1.243448, 34.533255], [1.453204, 1.393817, 42.555371], [4.206175, 1.299065, 26.531097], [4.312793, 1.453555, 34.528037], [4.255796, 1.41894, 42.391732], [1.399462, 4.023189, 26.664656], [1.340688, 4.005448, 34.533255], [1.473717, 4.168762, 42.544111], [4.198323, 4.069395, 26.522052], [4.102688, 4.215555, 34.528037], [4.193955, 4.165221, 42.38111], [-0.261487, 5.327628, 20.690336], [0.003807, 5.428852, 28.583929], [0.060731, 5.491334, 36.512592], [5.446615, 5.51519, 44.478433], [2.880514, 2.677793, 28.582628], [2.830749, 2.729334, 36.512592], [3.013299, 2.789896, 44.431357], [0.010203, 5.647101, 22.570437], [0.064741, 5.491838, 30.566754], [0.050767, 5.407076, 38.521246], [2.87163, 2.860364, 22.626197], [2.82674, 2.729838, 30.566754], [2.799815, 2.65009, 38.476078], [2.716107, 2.696726, -0.087639], [0.095774, 5.595038, 26.578698], [0.064741, 5.491502, 34.530646], [0.010469, 5.388254, 42.544689], [2.822419, 2.829753, 26.601908], [2.82674, 2.729502, 34.530646], [2.812016, 2.626649, 42.422725], [2.855839, 5.667962, 24.683141], [2.826445, 5.49167, 32.5487], [2.73903, 5.307685, 40.473497], [0.102366, 2.926181, 24.62374], [0.065036, 2.72967, 32.5487], [0.014963, 2.526458, 40.476349], [2.752116, 5.642949, 20.664237], [2.864626, 5.62193, 28.59896], [2.827035, 5.491334, 36.512592], [2.737862, 5.340742, 44.389151], [0.06287, 2.868961, 28.592984], [0.064446, 2.729334, 36.512592], [0.019859, 2.577907, 44.446759]]}}, "run_times": ["r²SCAN relaxation of a strained layer in the DFT code, 4 runs (20 atoms): 59 to 141 s each on 16 vCPUs (AMD EPYC, Intel Xeon).", "r²SCAN bands and permittivity of a strained layer in the DFT code, 2 runs (20 atoms): 93 to 157 s each on 16 vCPUs (AMD EPYC, Intel Xeon).", "r²SCAN, HSE06, dielectric-dependent hybrid and spin–orbit levels of a strained layer in the DFT code, 2 runs (20 atoms): 142 to 231 s each on 16 vCPUs (AMD EPYC).", "r²SCAN relaxation of the superlattice (120 atoms): 272 s on 16 vCPUs (AMD EPYC)."]}